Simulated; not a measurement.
{"formula": "La4Mg5Co2", "space_group": "P2/m", "property": "electric field gradients and quadrupole couplings", "method": {"name": "r²SCAN", "program": "dft", "known_error": "In our tests on 74 crystals, 83 quadrupole couplings of various elements lay typically 10% from the measured ones, and within 25% four times in five, though small ones can be far off."}, "notes": ["The gradients are for atoms at rest. Vzz is the tensor's principal value of largest size. A coupling is the size of eQVzz/h, for the isotope's tabulated quadrupole moment Q (Stone, IAEA, INDC(NDS)-0833, 2021). A site's number counts its element's sites in the structure's order.", "The remaining notes are on the crystal's structure and ground state.", "r²SCAN puts the magnetic metals Cr, Fe and Co too low in energy beside many of their compounds, so one that has been made can seem unstable, most of all where that element is among its competing phases."], "caution": "Some of these results are doubtful; see the notes after them.", "values": {"sites": {"La1": {"Vzz_1e21_V_per_m2": -4.1, "asymmetry": 0.25, "isotope": "139La", "quadrupole_coupling_size_MHz": 20.4, "highest_NQR_line_MHz": 4.35}, "La2": {"Vzz_1e21_V_per_m2": -6.39, "asymmetry": 0.56, "isotope": "139La", "quadrupole_coupling_size_MHz": 31.8, "highest_NQR_line_MHz": 6.6}, "Mg1": {"Vzz_1e21_V_per_m2": 1.14, "asymmetry": 0.98, "isotope": "25Mg", "quadrupole_coupling_size_MHz": 5.48, "highest_NQR_line_MHz": 1.45}, "Mg2": {"Vzz_1e21_V_per_m2": -1.28, "asymmetry": 0.5, "isotope": "25Mg", "quadrupole_coupling_size_MHz": 6.14, "highest_NQR_line_MHz": 1.76}, "Mg3": {"Vzz_1e21_V_per_m2": -0.94, "asymmetry": 0.41, "isotope": "25Mg", "quadrupole_coupling_size_MHz": 4.54, "highest_NQR_line_MHz": 1.32}, "Co": {"Vzz_1e21_V_per_m2": 5.02, "asymmetry": 0.97, "isotope": "59Co", "quadrupole_coupling_size_MHz": 51.0, "highest_NQR_line_MHz": 9.82}}}, "structure": {"cell": {"a": 8.176, "b": 3.679, "c": 9.902, "beta": 94.85}, "sites": [["La", "2m", 0.3009, 0, 0.5514], ["La", "2m", 0.3357, 0, 0.1688], ["Mg", "1b", 0, 0.5, 0], ["Mg", "2n", 0.0441, 0.5, 0.328], ["Mg", "2n", 0.3123, 0.5, 0.8522], ["Co", "2n", 0.4155, 0.5, 0.3553]], "relaxed_in": "r²SCAN", "starting_structure": "a calculated one from the Alexandria database"}, "ground_state": {"method": "r²SCAN", "program": "dft", "energy_above_hull_meV_per_atom": 140, "magnetic_order": "none"}, "notes_on_the_results": {"notes": ["By Löwdin's projections, Co's d orbitals hold 8.02 electrons, and dxy + dx²−y² − (dxz + dyz)/2 − dz² is −0.02, with z along the axis of Vzz. These counts move charge from anions to cations, so they compare only between sites with like neighbours, and to about 0.03 electron. A positive imbalance makes Vzz more positive, but uneven p orbitals, which aren't counted, often outweigh it.", "At La1, La2, Mg1, Mg2 and Mg3, a coarser mesh of k-points may change the gradient by up to a quarter, or by 0.04 × 10²¹ V/m² where it is small.", "Where the asymmetry is near 1, Vzz's sign and axis say little."]}, "run_times": {"this_property": ["r²SCAN single point with electric field gradients, 2 runs (11 atoms): 16 s (280 k-points) and 34 s (660 k-points) on 16 vCPUs (AMD EPYC).", "r²SCAN single point (11 atoms, 280 k-points): 21 s on 16 vCPUs (AMD EPYC).", "Together these used 19 vCPU-minutes."]}}